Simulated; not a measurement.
{"property": "capture of carriers at a defect's level", "host": "monoclinic HfO₂", "formula": "HfO2", "space_group": "P2_1/c", "defect": "Ba on a site of Hf next to Sr on a site of Hf", "symbol": "Ba_Hf–Sr_Hf", "level": "(-1/-2)", "method": "Every value is calculated by DFT, and not measured, in our plane-wave PAW DFT code. Each is under its method's name: the screened hybrid HSE06; DD-r²SCAN, which is r²SCAN with a share of 1/ε∞ = 0.22 of unscreened exact exchange; the middle-range hybrid HISS; or plain r²SCAN, whose gap is too narrow. The cell has 144 sites, on r²SCAN's lattice, with one mean-value k-point and smooth cutoffs centred on 510 eV (HSE06 and HISS) and 540 eV (DD-r²SCAN and r²SCAN). Each charge's start came from a search of many sites, shapes and spins in r²SCAN and HSE06, on an earlier build. HSE06 relaxed those starts. To find two states that a downhill path joins, one charge's structure is then given the other charge and relaxed. Each method relaxed both states at those spins, and followed each along the line through the minima, with closed shells kept unpolarised. Lower electronic states were searched for at both minima's structures, and not at the other points. The points take a looser SCF tolerance than the default, which moved a test's energy by under 0.2 meV. Where the carrier leaves its orbital on the defect, the difference of the two curves is extended as a straight line. Levels have Kumagai and Oba's correction (Phys. Rev. B 89, 195205), and count from that method's own band edges. The ions beyond the cell are added, as a second vibration that a point charge displaces, to the relaxation energies, Huang–Rhys factors, light, barriers and cross-sections. Cross-sections follow Alkauskas, Yan and Van de Walle (Phys. Rev. B 90, 075202), on each method's anharmonic curves. All take HSE06's electron–phonon coupling with the bands within 26 meV of the edge, uncorrected for the cell's charge, and a point charge's Sommerfeld factor at HSE06's harmonic mean mass. That analysis is by our own code. There is no spin–orbit coupling, dispersion term, vibrational entropy or narrowing of the gap by vibrations.", "lab_check": {"result": "This kind missed most of the marks that were set before it was compared with measurements. Only its levels passed. The figures are HSE06's, mostly for Si, Ge and GaN, and no gate oxide or silicon nitride was checked.", "levels": "Passed in HSE06 and DD-r²SCAN, and missed in the other two. 55 of 57 were found, and missed by 0.13 eV on average (10% of the gap), and by up to 0.67. DD-r²SCAN's missed by 0.13, HISS's by 0.18 and r²SCAN's by 0.28. Differences within a host missed by 0.14 eV, which is 90% of their mean size, though those over 0.2 eV had the right sign in 93% of pairs. The only three in oxides (Ga₂O₃ and ZnO) were all about 0.4 eV too shallow (34 to 71% of their depth). HSE06's gaps of GaN and AlN are 8% too narrow, and the other hybrids' 5 to 16% too wide. Oxides' gaps may be further off.", "relaxation_energies": "Missed. 20 were too large by 0.17 eV on average (53% of the measured mean), as an offset and not a factor, and the other hybrids' were larger still. In GaN about 0.07 eV of that comes from how the measured ones are defined. Changes within a host were good to 28%, and those over 0.1 eV had the right sign in 96% of pairs. Ten phonon energies were 37% too low, largely as they leave out the ions beyond the cell.", "light": "Missed. All 16 energies were too low, by 0.45 eV on average (17%; DD-r²SCAN's missed by 12% and HISS's by 11%) and by up to 1.3 in ZnO, though changes over 0.2 eV within a host all had the right sign. Ten widths in GaN were within 11% on average, but their order was unreliable.", "cross_sections": "Missed badly. 30 of 44 got a value. The 16 that release under three times their relaxation energy were off by a median factor of 10, and by up to 10⁵. The other 14 were off by a median factor of about 6,000, and by up to 10¹⁰ or more, nearly all too low, as were all 7 at attractive centres.", "barriers": "Missed. The cross-sections' own had a value for only 11, which missed by 0.02 eV on average, or as much as their size. Of the 16 classical barriers on the curves, 8 were under 0.1 eV, and the rest were 0.12 to 2.3 eV. So a high barrier or a small cross-section here doesn't show that the real capture is slow."}, "known_error": "A random sample, of 69 levels of 25 defects, was repeated in HSE06 in a cell about twice as large, at one k-point. In gaps over 2 eV the levels moved by 0.3% of the gap on average, the relaxation energies by 1.5% of their mean and the barriers by 5% of theirs. In narrower gaps those were 1.3%, 7% and 27%, the last mostly in a few cases. Cross-sections typically moved under twofold, but at worst by over 10⁵ (in Ge). By the later, fuller set of those repeats, about one in nine distances between the minima, and one in seven Huang–Rhys factors, moved by 10% or more. Searching 26 crossings in all coordinates changed their barriers by about 20% of their mean, and lowered 5 by over 0.1 eV. In a small cell, VASP's HSE06 repeated 172 sums of the two relaxation energies to 0.3% of their mean in the wider gaps, and to 0.5% in the narrower. In one more it ended in another electronic state, and was 55% higher. A barrier that rests on an extended curve is rough. Searching 61 defects again, with three times the random moves, found a lower state at 7 of their 183 stable charges (4%).", "definitions": "Q is the mass-weighted distance along the straight line from the higher charge's minimum (x = 0) to the lower's (x = 1). A charge's relaxation energy is its energy at the other's structure above its own minimum. Its phonon energy is from the cell's curvature along Q about that minimum, and its Huang–Rhys factor counts the phonons in its relaxation. A barrier on the curves is the least classical energy at which the two states meet, with the carrier at its band's edge. Tunnelling or a crossing off the line can make a real activation energy far lower, and a repulsive centre's field adds to it. Marcus's is (released − λ)²/4λ, for the mean relaxation energy λ, where the two are within twofold. A capture is inverted if it releases more than the final charge's relaxation energy. Light's energies are vertical ones, between the level and that band's edge. They're given where they lie in the gap and both charges keep the carrier on the defect, and don't show that it glows. A width is at half height, for a Gaussian. It takes one vibration along the line for all those in the cell, and so is narrower than they would give wherever soft and stiff ones both take part. A cross-section is for direct capture by many phonons alone, into one final structure, and is the coefficient over √(3kT/m), with the density-of-states mass. It leaves out capture through excited or hydrogen-like states, other vibrations, Auger capture and light, so a real one can be far larger. The carrier is taken to be in its band, though many oxides trap holes by themselves. A host's atom between the sites, with an empty site beside it, has sometimes just swung aside by about 1 Å, with its bonds whole. A small v is a vacancy.", "notes_with_values_in_HSE06_unless_they_name_another_method": ["In this host HSE06 traps a hole with no defect, about 0.11 eV from its band's edge. So a defect binds one only by as much as its level is deeper than that.", "Some of these results are doubtful; see the notes after them."], "band_gap_eV": {"HSE06": 5.72, "DD-r²SCAN": 6.58, "HISS": 6.58, "r²SCAN": 4.59}, "level_above_valence_band_eV": {"HSE06": 1.69, "DD-r²SCAN": 2.17, "HISS": 2.23, "r²SCAN": 0.96}, "distance_between_the_minima_u½Å": {"HSE06": 3.37, "DD-r²SCAN": 3.32, "HISS": 3.28, "r²SCAN": 3.31}, "longest_move_of_an_atom_Å": {"HSE06": 0.26, "DD-r²SCAN": 0.25, "HISS": 0.24, "r²SCAN": 0.27}, "part_of_each_relaxation_energy_from_ions_beyond_the_cell_eV": 0.28, "states": [{"charge": -1, "net_spin_μB": 1, "structure_in_HSE06": "One O lies between the sites, with 2 Hf at 2.03 to 2.48 Å, 4 O at 2.08 to 2.63 Å, 1 Sr at 2.39 Å and 1 Ba at 2.48 Å. One Ba lies 0.35 Å from a 7-fold site of Hf, with 7 O at 2.35 to 3.02 Å. One Sr lies on a 7-fold site of Hf, with 7 O at 2.24 to 2.60 Å. One O lies between the sites, with 1 O at 1.44 Å, 1 Hf at 2.07 Å, 1 Sr at 2.57 Å and 1 Ba at 3.02 Å. A 3-fold site of O is empty, 3.07 Å from the O, 2.12 Å from the Ba and 1.91 Å from the Sr. The two empty sites are 2.57 Å apart.", "relaxation_is_a_rough_one_from_an_extended_curve_in": "r²SCAN", "relaxation_energy_eV": {"HSE06": 1.23, "DD-r²SCAN": 1.31, "HISS": 1.38, "r²SCAN": 0.98}, "phonon_energy_meV": {"HSE06": 29, "DD-r²SCAN": 30, "HISS": 31, "r²SCAN": 27}, "Huang_Rhys_factor": {"HSE06": 36.0, "DD-r²SCAN": 38.0, "HISS": 39.0, "r²SCAN": 29.0}}, {"charge": -2, "net_spin_μB": 0, "structure_in_HSE06": "One O lies between the sites, with 3 Hf at 1.96 to 2.87 Å, 1 Ba at 2.41 Å, 2 O at 2.42 to 2.54 Å and 1 Sr at 2.46 Å. One Ba lies 0.34 Å from a 7-fold site of Hf, with 7 O at 2.36 to 2.97 Å. One Sr lies on a 7-fold site of Hf, with 7 O at 2.29 to 2.63 Å. One O lies between the sites, with 1 O at 1.44 Å, 1 Hf at 2.07 Å, 1 Sr at 2.63 Å and 1 Ba at 2.97 Å. A 3-fold site of O is empty, 3.16 Å from the O, 2.11 Å from the Ba and 2.02 Å from the Sr. A 3-fold site of O is empty, 1.08 Å from the O, 1.71 Å from the Ba and 2.20 Å from the Sr. The two empty sites are 2.57 Å apart.", "relaxation_energy_eV": {"HSE06": 1.58, "DD-r²SCAN": 1.59, "HISS": 1.63, "r²SCAN": 1.42}, "phonon_energy_meV": {"HSE06": 30, "DD-r²SCAN": 31, "HISS": 31, "r²SCAN": 29}, "Huang_Rhys_factor": {"HSE06": 47.0, "DD-r²SCAN": 46.0, "HISS": 46.0, "r²SCAN": 43.0}}], "electron_capture": {"reaction": "Ba_Hf–Sr_Hf(-1) + e⁻ → Ba_Hf–Sr_Hf(-2)", "centre": "repulsive", "energy_released_eV": {"HSE06": 4.03, "DD-r²SCAN": 4.41, "HISS": 4.35, "r²SCAN": 3.62}, "Marcus's_barrier_eV": {"HSE06": 1.22, "DD-r²SCAN": 1.51, "HISS": 1.35, "r²SCAN": 1.23}, "emitted_light_eV": {"HSE06": 2.44, "DD-r²SCAN": 2.82, "HISS": 2.72, "r²SCAN": 2.2}, "its_width_at_0_K_eV": {"HSE06": 0.62, "DD-r²SCAN": 0.62, "HISS": 0.63, "r²SCAN": 0.59}, "absorbed_light_that_frees_the_carrier_eV": {"HSE06": 5.26, "DD-r²SCAN": 5.72, "HISS": 5.73}, "doubts_on_the_cross_section": "The coupling along the line is very weak, as it is where symmetry forbids it, so other vibrations, or a band just past the edge, may carry the capture.", "direct_multiphonon_cross_section_at_300_K_cm²": {"HSE06": "under 1e-24", "DD-r²SCAN": "under 1e-24", "HISS": "under 1e-24", "r²SCAN": "under 1e-24"}, "in_HSE06": {"coupling_eV_per_u½Å": 0.0008, "coupling_taken_at": "Ba_Hf–Sr_Hf(-2)", "Sommerfeld_factor_at_300_K": 0.009}}, "hole_capture": {"reaction": "Ba_Hf–Sr_Hf(-2) + h⁺ → Ba_Hf–Sr_Hf(-1)", "centre": "attractive", "energy_released_eV": {"HSE06": 1.69, "DD-r²SCAN": 2.17, "HISS": 2.23, "r²SCAN": 0.96}, "barrier_rests_on_an_extended_curve_in": "HSE06, DD-r²SCAN and r²SCAN", "barrier_on_the_curves_eV": {"HSE06": 0.06, "r²SCAN": 0.0}, "Marcus's_barrier_eV": {"HSE06": 0.01, "DD-r²SCAN": 0.09, "HISS": 0.09, "r²SCAN": 0.01}, "emitted_light_eV": {"HSE06": 0.46, "DD-r²SCAN": 0.86, "HISS": 0.85}, "its_width_at_0_K_eV": {"DD-r²SCAN": 0.5, "HISS": 0.52}, "absorbed_light_that_frees_the_carrier_eV": {"HSE06": 3.28, "DD-r²SCAN": 3.76, "HISS": 3.86, "r²SCAN": 2.38}, "doubts_on_the_cross_section": "With the coupling at Ba_Hf–Sr_Hf(-2) instead, HSE06 gives 1.2e-14 cm². A value over 1.4e-14 cm² passes what s-wave scattering allows at 300 K, so it only shows that the capture is very fast.", "direct_multiphonon_cross_section_at_300_K_cm²": {"HSE06": 1.4e-13, "DD-r²SCAN": 6.2e-15, "HISS": 7.3e-15, "r²SCAN": 6.7e-13}, "its_range_among_the_hybrids_in_decades": 1.4, "in_HSE06": {"coupling_eV_per_u½Å": 0.022, "coupling_taken_at": "Ba_Hf–Sr_Hf(-1)", "Sommerfeld_factor_at_300_K": 30.0, "coefficient_at_300_K_cm³_per_s": 9.3e-07, "cross_section_cm²": {"150 K": 1.9e-13, "450 K": 1.3e-13}, "its_activation_energy_near_300_K_eV": -0.01}}, "agreement_between_methods": {"the_level_lies": {"in the gap's lower half": "HSE06, DD-r²SCAN, HISS and r²SCAN"}, "the_lower_barrier_on_the_curves_is": {"the hole's": "HSE06, DD-r²SCAN, HISS and r²SCAN"}, "the_electron's_capture_is": {"inverted": "HSE06, DD-r²SCAN, HISS and r²SCAN"}, "the_hole's_capture_is": {"inverted": "HSE06, DD-r²SCAN and HISS", "not inverted": "r²SCAN"}, "range_of_λ_among_the_hybrids_as_percent_of_its_mean": 6}, "atoms_in_HSE06": {"orbital_that_takes_the_carrier": "By Löwdin's projections at x = 0.5 and one k-point, which can make like atoms differ, it has 58% on O1 (mostly p) and 24% on O4 (mostly p), and 2% on the half of the atoms that is furthest from the defect.", "bonds_and_near_distances_that_change_most_Å_from_-1_to_-2": ["O1–O4 2.08 → 2.42", "Hf4–O1 3.155 → 2.872", "O10–Ba1 3.467 → 3.715", "Hf5–O4 2.106 → 2.013", "O11–Hf1 2.087 → 2.172", "O4–Sr1 2.600 → 2.525", "Hf1–O1 2.026 → 1.955"], "columns": "atom | place at x = 0, in Å from the defect's middle | move to x = 1, in Å | moments at x = 0 and 1, in μB | Bader charges likewise", "nearest_atoms": ["O1 | 1.18 -0.85 -1.06 | -0.07 0.07 -0.24 | 0.60 0.00 | -0.98 -1.37", "Sr1 | 0.90 -0.27 1.25 | 0.11 -0.09 -0.13 | 0.00 0.00 | 1.58 1.57", "O2 | -0.31 1.95 0.79 | -0.01 -0.06 0.02 | 0.00 0.00 | -0.69 -0.69", "O3 | -0.20 3.06 1.71 | 0.02 -0.03 -0.01 | 0.00 0.00 | -0.79 -0.79", "Hf1 | 1.56 -2.77 -1.58 | 0.00 0.10 0.03 | -0.01 0.00 | 2.74 2.71", "Hf2 | -2.20 2.18 1.62 | 0.00 -0.01 0.00 | 0.00 0.00 | 2.70 2.70", "O4 | 2.71 -1.71 0.05 | 0.12 -0.07 0.03 | 0.30 0.00 | -1.21 -1.38", "O5 | 1.78 1.17 2.71 | -0.03 -0.03 -0.03 | 0.00 0.00 | -1.39 -1.39", "O6 | -0.31 -2.11 1.81 | -0.01 0.03 0.01 | 0.00 0.00 | -1.38 -1.38", "O7 | -0.25 1.67 -1.87 | -0.06 0.08 0.02 | 0.00 0.00 | -1.33 -1.32", "O8 | -2.29 -1.66 -2.63 | 0.01 0.00 -0.01 | 0.00 0.00 | -1.39 -1.39", "O9 | 2.15 -1.58 2.84 | 0.01 -0.01 0.00 | 0.00 0.00 | -1.41 -1.41", "Hf3 | 3.52 -0.05 -1.08 | -0.03 -0.04 0.01 | 0.00 0.00 | 2.78 2.77", "O10 | 0.67 -1.98 -3.38 | 0.10 -0.16 -0.16 | 0.02 0.00 | -1.36 -1.37", "Hf4 | 1.86 -0.49 -4.12 | -0.03 -0.01 0.05 | 0.00 0.00 | 2.77 2.77", "Hf5 | 3.17 -3.08 1.58 | 0.02 0.00 -0.02 | 0.02 0.00 | 2.77 2.75", "O11 | 2.52 -4.22 -2.73 | 0.01 0.00 0.01 | 0.00 0.00 | -1.41 -1.41"]}, "curves_in_HSE06": {"columns": "x | Q in u½Å | the cell's energy in eV above its own minimum, of Ba_Hf–Sr_Hf(-1) | of Ba_Hf–Sr_Hf(-2). Brackets mark a point that the curve leaves out, as one charge's electrons are changing their state there or before it, and a dash one that wasn't obtained.", "points": ["-1.34 | -4.51 | 2.621 | (7.531)", "-1.01 | -3.42 | 1.424 | 5.739", "-0.69 | -2.33 | 0.623 | 3.957", "-0.36 | -1.21 | 0.159 | 2.481", "0.00 | 0.00 | 0.000 | 1.300", "0.25 | 0.84 | 0.069 | 0.717", "0.50 | 1.69 | 0.264 | 0.313", "0.75 | 2.53 | 0.566 | 0.077", "1.00 | 3.37 | 0.950 | 0.000", "1.34 | 4.51 | (1.481) | 0.135", "1.71 | 5.77 | – | 0.596", "2.09 | 7.05 | – | 1.399", "2.49 | 8.40 | – | 2.602"]}, "host_crystal": {"primitive_cell_Å": ["5.1136 0.0000 -0.0068", "0.0000 5.1816 0.0000", "-0.8647 0.0000 5.2237"], "supercell_matrix": [[-1, 2, -1], [1, 2, 1], [2, -1, -1]], "nearest_image_Å": 12.4, "means_over_directions_in_r²SCAN": {"optical_permittivity": 4.55, "static_permittivity": 17.6, "mean_longitudinal_optical_phonon_meV": 83}, "masses_of_one_band_and_valley_in_HSE06": {"electron": {"density_of_states": 1.6, "harmonic_mean": 1.3}, "hole": {"density_of_states": 3.1, "harmonic_mean": 2.7}}}, "notes_on_the_results": {"notes_with_values_in_HSE06_unless_they_name_another_method": ["Ba_Hf–Sr_Hf(-1) is never the lowest charge (a negative U), by at least 0.32 eV: 0 and -2 are equal at 1.70 eV from the valence band's edge.", "This Ba_Hf–Sr_Hf(-2) lies 0.31 eV above the lowest that was found at that charge, and so is metastable. The level between the two charges' lowest states is at 1.38 eV from the valence band's edge."]}, "run_times": ["HSE06 relaxation and search for lower electronic states in our DFT code, 4 runs (144 atoms): 31 to 44 s each on one H100.", "HSE06 in our DFT code: both charges' relaxations, the points of both curves, and the searches for lower electronic states (144 atoms): 300 s on one H100.", "HSE06 relaxation of the perfect supercell, and band edges in the primitive cell, in our DFT code (144 atoms): 19 s on one H200.", "HSE06 electron–phonon couplings with the band edges in our DFT code (144 atoms): 163 s on one H100.", "DD-r²SCAN in our DFT code: both charges' relaxations, the points of both curves, and the searches for lower electronic states (144 atoms): 383 s on one H100.", "DD-r²SCAN relaxation of the perfect supercell, and band edges in the primitive cell, in our DFT code (144 atoms): 17 s on one H200.", "HISS in our DFT code: both charges' relaxations, the points of both curves, and the searches for lower electronic states (144 atoms): 318 s on one H100.", "HISS relaxation of the perfect supercell, and band edges in the primitive cell, in our DFT code (144 atoms): 49 s on one H200.", "r²SCAN in our DFT code: both charges' relaxations, the points of both curves, and the searches for lower electronic states (144 atoms): 1,238 s on 32 vCPUs (AMD EPYC 9755).", "r²SCAN relaxation of the perfect supercell, and band edges in the primitive cell, in our DFT code (144 atoms): 20 s on 32 vCPUs (AMD EPYC)."]}